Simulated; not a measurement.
{"formula": "PbCd2Br6", "space_group": "C2/m", "property": "refractive index and optical absorption", "method": {"name": "r²SCAN with spin–orbit coupling, by independent particles, with the shift that would give HSE06's gap without the coupling, and without excitons, local fields or phonons", "program": "dft", "known_error": "In our tests it missed 15 measured gaps of compounds of Tl, Pb or Bi by 0.4 eV on average, mostly too low, and eight refractive indices were 4% too high."}, "notes": ["Each transition is smeared by 0.1 eV, which limits how well an onset is placed.", "Local fields would lower the index and the absorption most for light polarised perpendicular to its layers. In our tests on four layered semiconductors, that index less the one within the layers was 0.2 to 0.6 too high, so a large birefringence may be half the real one, and a small one many times too small or of the wrong sign.", "In our tests on five halides of Tl or Pb, HSE06's gap with the coupling was 0.4 to 1.0 eV narrower than the measured one.", "The remaining notes are on the crystal's structure and ground state.", "Without spin–orbit coupling, the gap in r²SCAN+rVV10 of a halide of Tl or Pb is typically about 10% too narrow."], "structure": {"cell": {"a": 17.142, "b": 4.09, "c": 8.072, "beta": 99.1}, "sites": [["Pb", "2a", 0, 0, 0], ["Cd", "4i", 0.3301, 0, 0.6578], ["Br", "4i", 0.1669, 0, 0.5796], ["Br", "4i", 0.1774, 0, 0.1074], ["Br", "4i", 0.4942, 0, 0.7249]], "relaxed_in": "r²SCAN+rVV10", "starting_structure": "a calculated one from the Alexandria database"}, "values": {"refractive_index_at_long_wavelengths": 2.09, "electronic_permittivity": 4.37, "refractive_index_at_589_nm": 2.18, "refractive_index_at_589_nm_by_polarisation": {"at 32° from a": 2.13, "along b": 2.18, "at 42° from c": 2.23}, "birefringence_at_long_wavelengths": 0.083, "birefringence_at_589_nm": 0.097, "abbe_number": 16, "onset_of_direct_absorption_at_1_per_μm_eV": 3.65, "onset_above_band_gap_eV": 0.09, "onset_of_direct_absorption_at_10_per_μm_eV": 3.93, "direct_absorption_at_589_nm_per_μm": 0, "efficiency_of_an_ideal_solar_cell_0.5_μm_thick_by_direct_absorption_percent": 0.7}, "ground_state": {"method": "r²SCAN+rVV10", "program": "dft", "energy_above_hull_meV_per_atom": 26, "magnetic_order": "none"}, "notes_on_the_results": {"notes": ["Every transition is moved up by 0.51 eV, which without the coupling would make the least direct gap 4.16 eV, as in HSE06. The coupling narrows r²SCAN's least direct gap by 0.51 eV, to 3.14 eV, which the shift makes 3.65 eV. It narrows r²SCAN's band gap by 0.07 eV, and the same change turns the 3.63 eV in HSE06 into 3.56 eV.", "All polarisations reach 1 per μm together, at 3.65 eV.", "Up to 11 eV, the mean ε₂, smoothed by 0.1 eV, has peaks of 2.7 at 4.2 eV, 6.5 at 6.2 eV, 4.2 at 7.8 eV and 4.1 at 9.8 eV.", "Without the coupling, by the same functional and shift, absorption would reach 1 per μm at 4.16 eV, which is 0.53 eV above its band gap of 3.63 eV; the spread between polarisations would be 0.13 eV; the index at 589 nm would be 2.14; the Abbe number would be 19.9; a film's efficiency would be 0.0%."]}, "run_times": {"this_property": ["r²SCAN single point, 2 runs (9 atoms): 6 s (36 k-points) and 15 s (162 k-points) on 4 vCPUs (AMD EPYC).", "r²SCAN single point with band energies (9 atoms, 36 k-points, bands at 86 k-points): 6 s on 16 vCPUs (AMD EPYC).", "r²SCAN single point with band energies, 2 runs (9 atoms, 36 k-points): 9 s (bands at 26 k-points) and 17 s (bands at 55 k-points) on 4 vCPUs.", "HSE06 single point with band energies (9 atoms, 25 k-points, bands at 7 k-points): 10 s on 16 vCPUs (AMD EPYC).", "r²SCAN+SOC single point with band energies (9 atoms, 36 k-points, with a search for the band edges over many further k-points): 9 s on 16 vCPUs (AMD EPYC).", "r²SCAN+SOC single point with independent-particle optics (9 atoms, 64 k-points, 1,728-point k-mesh for the optics, 196 bands): 5.8 min on 16 vCPUs (AMD EPYC).", "r²SCAN single point with independent-particle optics (9 atoms, 64 k-points, 1,728-point k-mesh for the optics, 98 bands): 43 s on 16 vCPUs (AMD EPYC).", "r²SCAN single point with independent-particle optics (9 atoms, 80 k-points, 40-point k-mesh for the optics, 98 bands, k·p interpolation between the k-points): 47 s on 4 vCPUs (AMD EPYC).", "Together these used 2.0 vCPU-hours."]}}